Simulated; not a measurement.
{"formula": "Y3RhSn3", "space_group": "C2/m", "property": "orbital make-up of the electronic states", "method": {"name": "r²SCAN, with Löwdin's projections of the states", "program": "our DFT code", "known_error": "In our tests on 61 crystals, our DFT code and VASP agreed within 0.05 eV on a centre and 1 point on a share nine times in ten, but another choice of orbitals often changes a share by 10 to 60% of itself, and typically moves a centre by 0.1 eV, or by 0.3 for an early metal's d and 0.7 for a metal's p."}, "notes": ["Our DFT code projects the states on free atoms' orbitals, made orthogonal by Löwdin's method, and our own script averages over energy, so counts and shares are approximate.", "A shell's centre is the mean energy of the middle 80% of its filled states, over all its element's atoms, and its marks are the means around their 10% and 90% points. Its count includes its share of the bonds, so a formally empty shell has one too.", "Energies are from the Fermi level, and states are counted down to −12 eV, or −17 for Y 4d, Sn 5s and Sn 5p. A shell may have gaps between its marks, so its centre is a mean and needn't be a level. Weight in a distant band can pull a mark far out, and the centre too.", "Densities of states are of both spins, and are converged to about 5%, except beside narrow peaks and in dips. Those at the Fermi level are averaged over about 0.1 eV, so beside a steep edge they take in its tail.", "The rest of the states lies in shells that aren't named, such as most elements' outer s, or in no orbital, as between the atoms. Most metals' empty p shells aren't projected on, so their neighbours' counts and shares take in part of that weight.", "The d shell of Y is wide enough to take in part of the neighbours' states, so its weight in the filled states and at the Fermi level can be too high.", "These states are calculated without spin–orbit coupling, which would split Sn 5p."], "structure": {"cell": {"a": 11.123, "b": 4.479, "c": 14.891, "beta": 109.22}, "sites": [["Y", "4i", 0.0235, 0, 0.3812], ["Y", "4i", 0.0985, 0, 0.9218], ["Y", "4i", 0.2373, 0, 0.2389], ["Rh", "4i", 0.2572, 0, 0.6134], ["Sn", "4i", 0.3535, 0, 0.4627], ["Sn", "4i", 0.3722, 0, 0.9234], ["Sn", "4i", 0.4764, 0, 0.7644]], "relaxed_in": "r²SCAN", "starting_structure": "a calculated one from the Alexandria database"}, "values": {"filled_shells": {"Y 4d": {"electrons_per_atom": 2.0, "centre_eV": -1.96, "lower_mark_eV": -6.2, "upper_mark_eV": -0.2}, "Rh 4d": {"electrons_per_atom": 8.5, "centre_eV": -2.35, "lower_mark_eV": -3.7, "upper_mark_eV": -1.1}, "Sn 5s": {"electrons_per_atom": 1.3, "centre_eV": -7.74, "lower_mark_eV": -9.2, "upper_mark_eV": -4.5}, "Sn 5p": {"electrons_per_atom": 2.9, "centre_eV": -2.57, "lower_mark_eV": -5.1, "upper_mark_eV": -0.8}}, "states_at_the_fermi_level_per_eV_per_atom": 0.58, "mean_states_per_eV_per_atom_in_ranges_from_the_fermi_level": {"−1.5 to 0 eV": 0.64, "−0.3 to 0 eV": 0.73, "0 to 0.3 eV": 0.53, "0 to 1.5 eV": 0.49}, "shares_at_the_fermi_level_percent": {"Y 4d": 58, "Sn 5p": 23, "Rh 4d": 13, "Sn 5s": 1, "the rest": 5}, "states_at_the_fermi_level_per_eV_per_atom_of_its_element": {"Y 4d": 0.78, "Rh 4d": 0.52, "Sn 5s": 0.018, "Sn 5p": 0.31}}, "ground_state": {"method": "r²SCAN", "program": "our DFT code", "energy_above_hull_meV_per_atom": 13, "magnetic_order": "none"}, "notes_on_the_results": {"notes": ["Within 1.5 eV of the Fermi level the density of states, per eV and atom and averaged over about 0.1 eV, is highest (1.04) at −1.45 eV. Within 1.5 eV of the Fermi level it is lowest (0.33) at +1.10 eV."]}, "run_times": {"this_property": ["Our DFT code, r²SCAN single point with density of states (14 atoms, 9×9×9 k-mesh, 16×16×16 k-mesh for the density of states): 4.0 min on 16 vCPUs (AMD EPYC)."]}}